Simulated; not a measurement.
{"formula": "BiCu2RuO6", "space_group": "C2/c", "property": "electric field gradients and quadrupole couplings", "method": {"name": "r²SCAN+U (U = 3 eV on Cu)", "program": "dft", "known_error": "In our tests on 74 crystals, none a known magnet or with a U, 83 quadrupole couplings lay typically 10% from the measured ones, but small ones can be far off, and in four salts with nearly degenerate d orbitals Fe's Mössbauer splittings were mostly 1.6 to 3 times too large."}, "notes": ["The gradients are for atoms at rest. Vzz is the tensor's principal value of largest size. A coupling is the size of eQVzz/h, for the isotope's tabulated quadrupole moment Q (Stone, IAEA, INDC(NDS)-0833, 2021, and for Bi arXiv:2503.19488). A site's number counts its element's sites in the structure's order. The gradients are calculated with harder PAW data than usual, which can change the gradients at elements other than Bi by about a tenth.", "Spin–orbit coupling is left out, which can move the gradients at and beside Bi. In our tests it moved some heavy elements' by next to nothing, and Bi's in Bi₂Se₃ by over half.", "The gradients are those of the magnetic state, whose order, uneven filling of the orbitals or slight distortion can give a site a gradient or an asymmetry that the structure's symmetry forbids. Where it makes a site's atoms differ, the largest is given. An NQR line leaves out the hyperfine field of that order, which would split it.", "The remaining notes are on the crystal's structure and ground state.", "The magnetic orders were compared without spin–orbit coupling, which is strong on Ru, and can change which is lowest.", "r²SCAN+U can choose the wrong magnetic order, or give one to a crystal that really has none.", "Where Cu is beyond divalent, the gap and the moments can be false: r²SCAN with a U gave both to LaCuO₃, whose films are paramagnetic metals (Wang et al., arXiv:2504.07369, 2025)."], "caution": "Some of these results are doubtful; see the notes after them.", "values": {"sites": {"Bi": {"Vzz_1e21_V_per_m2": -57.1, "asymmetry": 0.72, "Vzz_axis": "along b", "isotope": "209Bi", "quadrupole_coupling_size_MHz": 583, "highest_NQR_line_MHz": 93.0}, "Cu": {"Vzz_1e21_V_per_m2": -14.3, "asymmetry": 0.48, "isotope": "63Cu", "quadrupole_coupling_size_MHz": 75.9, "highest_NQR_line_MHz": 39.3}, "Ru": {"Vzz_1e21_V_per_m2": 3.99, "asymmetry": 0.07, "isotope": "101Ru", "quadrupole_coupling_size_MHz": 44.4, "highest_NQR_line_MHz": 13.3}, "O1": {"Vzz_1e21_V_per_m2": -9.13, "asymmetry": 0.24, "isotope": "17O", "quadrupole_coupling_size_MHz": 5.65, "highest_NQR_line_MHz": 1.68}, "O2": {"Vzz_1e21_V_per_m2": -6.64, "asymmetry": 0.8, "isotope": "17O", "quadrupole_coupling_size_MHz": 4.11, "highest_NQR_line_MHz": 1.12}, "O3": {"Vzz_1e21_V_per_m2": -7.09, "asymmetry": 0.4, "isotope": "17O", "quadrupole_coupling_size_MHz": 4.39, "highest_NQR_line_MHz": 1.28}}}, "structure": {"cell": {"a": 8.789, "b": 10.65, "c": 5.486, "beta": 91.93}, "sites": [["Bi", "4e", 0, 0.1438, 0.25], ["Cu", "8f", 0.1969, 0.4104, 0.3058], ["Ru", "4e", 0, 0.6881, 0.25], ["O", "8f", 0.1085, 0.2943, 0.0677], ["O", "8f", 0.1251, 0.1808, 0.6072], ["O", "8f", 0.1434, 0.4365, 0.6522]], "relaxed_in": "r²SCAN+U (U = 3 eV on Cu)", "starting_structure": "a calculated one from the Alexandria database"}, "ground_state": {"method": "r²SCAN+U", "program": "dft", "energy_above_hull_meV_per_atom": 127, "magnetic_order": "ferrimagnetic"}, "notes_on_the_results": {"notes": ["By Löwdin's projections, Bi's p orbital along the axis of Vzz holds 0.74 electrons, and the two across it 0.52 each on average. These counts move charge from anions to cations, so they compare only between sites with like neighbours, and to about 0.03 electron. In our tests such counts followed large changes of a gradient, but not always those of about 10%.", "Where the asymmetry is near 1, Vzz's sign and axis say little.", "The remaining notes are on the crystal's structure and ground state.", "The crystal's relaxation moved far from the starting structure.", "The electrons with a U may settle in several states, and this is the lowest that a search found in this cell.", "The crystal has moments on Ru, which has no U, and in our tests on such compounds the gap in r²SCAN+U was typically a third of HSE06's."]}, "run_times": {"this_property": ["r²SCAN+U single point with electric field gradients (20 atoms, 180 k-points, spin-polarised, 800 eV cutoff): 96 s on 16 vCPUs (AMD EPYC).", "r²SCAN+U single point (20 atoms, 180 k-points, spin-polarised): 66 s on 16 vCPUs (AMD EPYC).", "Together these used 43 vCPU-minutes."]}}